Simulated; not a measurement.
{"series": "Loss of OMe from Si(OMe)ₙF₄₋ₙ as a radical, in the gas", "what_changes": "the number of OMe ligands, n", "about": "These values are gathered from the members' own records, and the series may have further members that aren't given here. A pair of members is compared in the methods that have both. The methods disagree on it if two put it in opposite orders, each by more than any stated margin, and it's otherwise too close to tell if one is within that margin. Signs are counted likewise. A percentage is null where the mean size is within the margin. Agreement between methods doesn't show that they're right.", "quantities": [{"quantity": "the reaction's enthalpy at 298 K, in kJ/mol", "methods_and_checks": ["Single points, in Gaussian bases, on PBE0-D3(BJ) structures, with shared vibrational and spin–orbit terms. CCSD(T) is in a triple-zeta basis, with MP2's correction to quadruple zeta. A member may never have been made. The check that follows covers only the members that are marked as within it. On 36 measured main-group bond enthalpies (nearly all to H, halogens or alkyls, and none of them to Ga or In), ωB97M-V is off by a mean of 10 kJ/mol (3.1%), and passes the marks that were set beforehand."], "members": [{"member": "SiF3(OMe)", "ωB97M-V": 522.2, "PBE0-D3(BJ)": 492.4, "r²SCAN-D4": 488.2, "ωB97M(2)": 522.3, "CCSD(T)": 531.4}, {"member": "SiF(OMe)3", "ωB97M-V": 520.2, "PBE0-D3(BJ)": 487.7, "r²SCAN-D4": 482.8, "ωB97M(2)": 520.5, "CCSD(T)": 527.1}, {"member": "Si(OMe)4", "ωB97M-V": 520.0, "PBE0-D3(BJ)": 486.7, "r²SCAN-D4": 480.6, "ωB97M(2)": 519.8, "CCSD(T)": 525.5}], "agreement": {"margin": 4.0, "all methods": {"on_each_member's_sign": {"agree": 3, "disagree": 0}, "on_each_pair's_order": {"agree": 0, "disagree": 0, "too_close_to_tell": 3}}, "PBE0-D3(BJ) against ωB97M-V": {"on_each_member's_sign": {"agree": 3, "disagree": 0}, "on_each_pair's_order": {"agree": 0, "disagree": 0, "too_close_to_tell": 3}, "mean_difference": -31.9, "mean_absolute_difference_as_percent_of_the_mean_size": 6.1, "mean_absolute_difference_in_changes_between_members_as_percent_of_their_mean_size": null}, "r²SCAN-D4 against ωB97M-V": {"on_each_member's_sign": {"agree": 3, "disagree": 0}, "on_each_pair's_order": {"agree": 0, "disagree": 0, "too_close_to_tell": 3}, "mean_difference": -36.9, "mean_absolute_difference_as_percent_of_the_mean_size": 7.1, "mean_absolute_difference_in_changes_between_members_as_percent_of_their_mean_size": null}, "ωB97M(2) against ωB97M-V": {"on_each_member's_sign": {"agree": 3, "disagree": 0}, "on_each_pair's_order": {"agree": 0, "disagree": 0, "too_close_to_tell": 3}, "mean_difference": 0.0667, "mean_absolute_difference_as_percent_of_the_mean_size": 0.0, "mean_absolute_difference_in_changes_between_members_as_percent_of_their_mean_size": null}, "CCSD(T) against ωB97M-V": {"on_each_member's_sign": {"agree": 3, "disagree": 0}, "on_each_pair's_order": {"agree": 0, "disagree": 0, "too_close_to_tell": 3}, "mean_difference": 7.2, "mean_absolute_difference_as_percent_of_the_mean_size": 1.4, "mean_absolute_difference_in_changes_between_members_as_percent_of_their_mean_size": null}}}, {"quantity": "the length of the bond that breaks, in Å", "methods_and_checks": ["Relaxed in PBE0-D3(BJ), in the DFT code. On 33 measured gas-phase bond lengths, PBE0-D3(BJ) is off by a mean of 0.009 Å (0.5%), and passes the marks that were set beforehand."], "members": [{"member": "SiF3(OMe)", "PBE0-D3(BJ)": 1.596}, {"member": "SiF(OMe)3", "PBE0-D3(BJ)": 1.613}, {"member": "Si(OMe)4", "PBE0-D3(BJ)": 1.625}]}]}